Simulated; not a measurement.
{"formula": "Mn7GaN2", "space_group": "P4/mmm", "property": "orbital make-up of the electronic states", "method": {"name": "r²SCAN, with Löwdin's projections of the states", "program": "our DFT code", "known_error": "In our tests on 61 crystals, our DFT code and VASP agreed within 0.05 eV on a centre and 1 point on a share nine times in ten, but another choice of orbitals often changes a share by 10 to 60% of itself, and typically moves a centre by 0.1 eV, or by 0.3 for an early metal's d and 0.7 for a metal's p."}, "notes": ["Our DFT code projects the states on free atoms' orbitals, made orthogonal by Löwdin's method, and our own script averages over energy, so counts and shares are approximate.", "A shell's centre is the mean energy of the middle 80% of its filled states, over all its element's atoms, and its marks are the means around their 10% and 90% points. Its count includes its share of the bonds, so a formally empty shell has one too.", "What a shell has below the lowest energy that is counted, as in the 2s bands of N, O and F, is left out, so its count can be short.", "Energies are from the Fermi level, and states are counted down to −12 eV, or −17 for Ga 4s. A shell may have gaps between its marks, so its centre is a mean and needn't be a level. Weight in a distant band can pull a mark far out, and the centre too.", "Densities of states are of both spins, and are converged to about 5%, except beside narrow peaks and in dips. Those at the Fermi level are averaged over about 0.1 eV, so beside a steep edge they take in its tail.", "The rest of the states lies in shells that aren't named, such as most elements' outer s, or in no orbital, as between the atoms. Most metals' empty p shells aren't projected on, so their neighbours' counts and shares take in part of that weight.", "The remaining notes are on the crystal's structure and ground state.", "r²SCAN can give a metal moments that are too large, or that the real one lacks, and can choose the wrong order.", "r²SCAN's large moments on Mn made several metals' volumes over 5% too large in our tests."], "caution": "The crystal's structure or ground state is in some doubt; see the notes after the results.", "structure": {"cell": {"a": 4, "c": 7.788}, "sites": [["Mn", "1a", 0, 0, 0], ["Mn", "1b", 0, 0, 0.5], ["Mn", "1c", 0.5, 0.5, 0], ["Mn", "4i", 0, 0.5, 0.2561], ["Ga", "1d", 0.5, 0.5, 0.5], ["N", "2g", 0, 0, 0.2521]], "relaxed_in": "r²SCAN", "starting_structure": "a calculated one, made by putting other elements into a structure from the Materials Project or the Crystallography Open Database and relaxing it with the learned potential PET-OMat"}, "values": {"filled_shells": {"Mn 3d": {"electrons_per_atom": 5.6, "centre_eV": -3.42, "lower_mark_eV": -5.7, "upper_mark_eV": -1.3}, "Ga 4s": {"electrons_per_atom": 1.4, "centre_eV": -7.37, "lower_mark_eV": -9.0, "upper_mark_eV": -2.2}, "Ga 4p": {"electrons_per_atom": 2.9, "centre_eV": -3.38, "lower_mark_eV": -6.4, "upper_mark_eV": -0.9}, "N 2p": {"electrons_per_atom": 4.4, "centre_eV": -6.56, "lower_mark_eV": -8.2, "upper_mark_eV": -3.0}}, "states_at_the_fermi_level_per_eV_per_atom": 0.45, "mean_states_per_eV_per_atom_in_ranges_from_the_fermi_level": {"−1.5 to 0 eV": 0.43, "−0.3 to 0 eV": 0.39, "0 to 0.3 eV": 0.57, "0 to 1.5 eV": 1.01}, "shares_at_the_fermi_level_percent": {"Mn 3d": 82, "Ga 4p": 6, "N 2p": 3, "Ga 4s": 1, "the rest": 9}, "states_at_the_fermi_level_per_eV_per_atom_of_its_element": {"Mn 3d": 0.53, "Ga 4s": 0.033, "Ga 4p": 0.26, "N 2p": 0.058}}, "ground_state": {"method": "r²SCAN", "program": "our DFT code", "energy_above_hull_meV_per_atom": 3, "magnetic_order": "ferrimagnetic", "kind_of_order_is_decided_in_this_method": false}, "notes_on_the_results": {"notes": ["Within 1.5 eV of the Fermi level the density of states, per eV and atom and averaged over about 0.1 eV, is highest (1.31) at +0.75 eV. Within 1.5 eV of the Fermi level it is lowest (0.33) at −0.45 eV.", "The remaining notes are on the crystal's structure and ground state.", "The magnetic order is undecided, since the lowest states are too close to rank with confidence."]}, "run_times": {"this_property": ["Our DFT code, r²SCAN single point with density of states (10 atoms, 405 k-points, 2,601-point k-mesh for the density of states, spin-polarised): 32 s on 16 vCPUs (AMD EPYC)."]}}